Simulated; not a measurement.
{"formula": "C32H30Mn2N2O10", "space_group": "P-1", "property": "refractive index and optical absorption", "method": {"name": "r²SCAN+rVV10 by independent particles, moved to HSE06's gap, without excitons, local fields, phonons or spin–orbit coupling", "program": "dft", "known_error": "We have no test on magnets, and in our tests on 54 other crystals with direct gaps over 1.2 eV, it missed the refractive index measured below the gap by 3% on average."}, "notes": ["The onsets share the error of HSE06's gap. In our tests on eight chalcogenides of divalent manganese, HSE06 missed the measured gap by 0.3 eV on average, and was about 1 eV too narrow in the one oxide.", "Coordinates of k are in the reciprocal axes of the conventional cell.", "The remaining notes are on the crystal's structure and ground state.", "Without a U, the gap in r²SCAN+rVV10 of a compound with moments on an open d shell can be several times too narrow.", "r²SCAN+rVV10 can choose the wrong magnetic order, or give one to a crystal that really has none."], "caution": "Some of these results are doubtful; see the notes after them.", "structure": {"cell": {"a": 7.583, "b": 8.044, "c": 13.538, "alpha": 77.2, "beta": 74.75, "gamma": 63.5}, "sites": [["N", "2i", 0.0095, 0.1389, 0.3007], ["H", "2i", 0.0782, 0.4601, 0.5956], ["H", "2i", 0.1258, 0.3643, 0.937], ["H", "2i", 0.148, 0.9077, 0.7853], ["H", "2i", 0.1176, 0.0342, 0.0594], ["H", "2i", 0.1915, 0.3865, 0.7458], ["H", "2i", 0.1765, 0.4773, 0.4075], ["H", "2i", 0.2017, 0.6315, 0.9627], ["H", "2i", 0.1923, 0.1801, 0.3734], ["H", "2i", 0.3485, 0.7401, 0.3006], ["H", "2i", 0.3798, 0.9516, 0.9444], ["H", "2i", 0.4491, 0.6226, 0.0539], ["H", "2i", 0.4013, 0.1573, 0.568], ["H", "2i", 0.4706, 0.131, 0.2258], ["H", "2i", 0.4544, 0.3179, 0.5845], ["H", "2i", 0.4658, 0.348, 0.8052], ["Mn", "2i", 0.241, 0.8323, 0.5637], ["C", "2i", -0.0078, 0.0994, 0.2132], ["C", "2i", 0.0143, 0.3719, 0.8977], ["C", "2i", 0.0172, 0.2368, 0.5751], ["C", "2i", 0.0522, 0.3821, 0.7908], ["C", "2i", 0.0446, 0.585, 0.3781], ["C", "2i", 0.0888, 0.6079, 0.2615], ["C", "2i", 0.1418, 0.0671, 0.1267], ["C", "2i", 0.1687, 0.6258, 0.0462], ["C", "2i", 0.18, 0.1495, 0.3021], ["C", "2i", 0.2702, 0.6132, 0.2045], ["C", "2i", 0.3082, 0.6192, 0.0976], ["C", "2i", 0.3225, 0.0738, 0.1285], ["C", "2i", 0.3376, 0.1194, 0.2188], ["C", "2i", 0.4188, 0.6231, 0.2547], ["C", "2i", 0.4681, 0.5495, 0.6772], ["C", "2i", 0.4935, 0.0308, 0.0438], ["O", "2i", 0.1074, 0.7788, 0.4632], ["O", "2i", 0.1931, 0.1104, 0.5779], ["O", "2i", 0.378, 0.5276, 0.6169], ["O", "2i", 0.4559, 0.708, 0.6821], ["O", "2i", 0.487, 0.8085, 0.438]], "relaxed_in": "r²SCAN+rVV10", "starting_structure": "a measured one from the Crystallography Open Database"}, "values": {"refractive_index_at_long_wavelengths": 1.74, "electronic_permittivity": 3.02, "refractive_index_at_589_nm": 1.78, "refractive_index_at_589_nm_by_polarisation": {"at 32° from b": 1.57, "at 6° from a": 1.82, "at 24° from c": 1.94}, "birefringence_at_long_wavelengths": 0.315, "birefringence_at_589_nm": 0.369, "abbe_number": null, "onset_of_direct_absorption_at_1_per_μm_eV": 2.63, "onset_above_band_gap_eV": 0.01, "onset_of_direct_absorption_at_10_per_μm_eV": 4.24, "direct_absorption_at_589_nm_per_μm": 0, "efficiency_of_an_ideal_solar_cell_0.5_μm_thick_by_direct_absorption_percent": 1.2}, "ground_state": {"method": "r²SCAN+rVV10", "program": "dft", "energy_above_hull_meV_per_atom": 156, "magnetic_order": "antiferromagnetic"}, "notes_on_the_results": {"notes": ["Every transition is moved up by 1.60 eV, which makes the least direct gap 2.62 eV, as in HSE06. That is also its band gap.", "The transition across r²SCAN+rVV10's least direct gap, at the zone-boundary point k = (0, 0.5, 0.5), is forbidden or nearly so: its Kane energy 2|p|²/m is under 0.01 eV. The first transition at that point whose mean Kane energy is 1 eV or more lies 2.07 eV higher.", "Some polarisation reaches 1 per μm at 2.62 eV, but from 3.19 to 3.99 eV none does, and only at 4.25 eV do they all. The first polarisation lies at 39° from c and the last at 38° from b, 64° apart. In between, the strongest absorption falls back to 0.00 per μm, at 2.83 eV.", "Up to 10 eV, the mean ε₂, smoothed by 0.1 eV, has 5 peaks, of which the lowest in energy and the most prominent are 1.6 at 4.3 eV, 3.8 at 4.7 eV, 4.6 at 6.8 eV and 1.8 at 8.5 eV.", "The mean index rises by 0.0443 from 656 to 486 nm, for an Abbe number of 17.7, which doesn't count, since the crystal absorbs at or near those wavelengths.", "Sunlight (AM1.5G) offers 4.9 mA/cm² above the band gap of 2.62 eV, of which a film 500 nm thick on a mirror, with no reflection at its front, absorbs 0.6. With only the radiative loss of a perfect absorber with that gap, a film's efficiency would be 1.2%. That is as uncertain as the absorption near the edge.", "The shift exceeds the gap that it corrects, so the strength of the absorption near the edge is uncertain. Where that absorption is strong, the index is uncertain too, even at long wavelengths. In a magnet one shift for all transitions is crude, and those within an ion's own shell, which colour many such crystals, are missing. Local fields would lower the index and the absorption most for light polarised perpendicular to its layers. In our tests on four layered semiconductors, that index less the one within the layers was 0.2 to 0.6 too high, so a large birefringence may be half the real one, and a small one many times too small or of the wrong sign.", "A weaker band lies below the main absorption, and the onset at 1 per μm may be either's.", "The remaining notes are on the crystal's structure and ground state.", "Its volume ends 6% smaller than in the measured structure from which it began. The calculation leaves out thermal and zero-point expansion."]}, "run_times": {"this_property": ["HSE06 single point with band energies (76 atoms, 12 k-points, bands at 6 k-points, spin-polarised): 75 s on 32 vCPUs (AMD EPYC).", "r²SCAN+rVV10 single point with independent-particle optics (76 atoms, 60 k-points, 30-point k-mesh for the optics, 315 bands, k·p interpolation between the k-points, spin-polarised): 5.0 min on 16 vCPUs (AMD EPYC).", "r²SCAN+rVV10 single point with independent-particle optics (76 atoms, 60 k-points, 1 k-point for the optics, 100 empty bands, spin-polarised): 5.1 min on 16 vCPUs (AMD EPYC).", "Together these used 3.4 vCPU-hours."]}}